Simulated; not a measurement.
{"formula": "InGeTe3", "space_group": "P-31m", "property": "Raman spectrum", "method": {"name": "harmonic modes at Γ, from force constants by displacements in r²SCAN+rVV10, and Born charges and Raman tensors by perturbation theory in r²SCAN, with Placzek's formula for a powder's areas at 532 nm and 300 K, off resonance", "program": "The DFT code, with our own scripts for the modes, their symmetries and their areas", "known_error": "In our tests on 40 insulators, half of 110 measured Raman lines were met within 1.4%, and nine in ten within 7%; the line of largest area was the one that is measured strongest in 8 of 10 crystals (whose spectra we took from memory), and no efficiency was set against a measured one."}, "notes": ["Strongest means of largest area. Widths aren't calculated, and a narrow line may stand taller.", "Only a few kinds of bond are examined in naming a mode's motion, so it may also stretch others.", "The values leave out spin–orbit coupling.", "The remaining notes are on the crystal's structure and ground state.", "Without spin–orbit coupling, a narrow gap in r²SCAN+rVV10 of a compound of Sb, Te, Hg or Tl can be too wide as well as too narrow.", "With spin–orbit coupling a gap in r²SCAN+rVV10 is usually too narrow, so it needn't be nearer the real one than the gap without."], "caution": "Some of these results are doubtful; see the notes after them.", "structure": {"cell": {"a": 7.145, "c": 7.215}, "sites": [["In", "2c", "1/3", "2/3", 0], ["Ge", "2e", 0, 0, 0.1667], ["Te", "6k", 0.3468, 0, 0.2639]], "relaxed_in": "r²SCAN+rVV10", "starting_structure": "a calculated one, made by putting other elements into a structure from the Materials Project or the Crystallography Open Database and relaxing it with the learned potential PET-OMat"}, "values": {"lines_allowed_by_symmetry": 8, "strongest_line_cm-1": 110, "strongest_line_percent_of_area": 56, "strongest_line_efficiency_1e-9_per_cm_per_sr": 36000, "total_efficiency_1e-9_per_cm_per_sr": 65000, "lines": [{"frequency_cm-1": 58, "symmetry": "Eg", "area_percent_of_strongest": 8, "kinetic_energy_and_motion": "Te 73%, In 19%; turns Ge₂Te₆ groups"}, {"frequency_cm-1": 78, "symmetry": "Eg", "area_percent_of_strongest": 5, "kinetic_energy_and_motion": "Te 69%, In 26%; bends Ge₂Te₆ groups"}, {"frequency_cm-1": 99, "symmetry": "Eg", "area_percent_of_strongest": 11, "kinetic_energy_and_motion": "Te 82%; bends Ge₂Te₆ groups"}, {"frequency_cm-1": 110, "symmetry": "A1g", "area_percent_of_strongest": 100, "kinetic_energy_and_motion": "Te 100%; bends Ge₂Te₆ groups"}, {"frequency_cm-1": 119, "symmetry": "Eg", "area_percent_of_strongest": 10, "kinetic_energy_and_motion": "In 50%, Te 50%; stretches In–Te"}, {"frequency_cm-1": 138, "symmetry": "A1g", "area_percent_of_strongest": 45, "kinetic_energy_and_motion": "Te 97%; stretches Ge–Te symmetrically"}, {"frequency_cm-1": 232, "symmetry": "Eg", "area_percent_of_strongest": 1, "kinetic_energy_and_motion": "Ge 73%, Te 26%; stretches Ge–Te antisymmetrically"}, {"frequency_cm-1": 286, "symmetry": "A1g", "area_percent_of_strongest": "<1", "kinetic_energy_and_motion": "Ge 97%; stretches Ge–Ge"}], "optical_modes_by_where_symmetry_allows_them": {"Raman": "3A1g + 5Eg", "infrared": "3A2u + 4Eu", "neither Raman nor infrared": "A1u + 2A2g"}, "mean_electronic_permittivity": 11.8}, "ground_state": {"method": "r²SCAN+rVV10", "program": "dft", "energy_above_hull_meV_per_atom": 0, "magnetic_order": "none"}, "notes_on_the_results": {"notes": ["In the vibration at 110 cm⁻¹, with the largest move of an atom taken as 0.1 Å, the first-order changes of length include +0.02 Å for Ge–Ge (2.41 Å long) and +0.07 Å for In–Te (3.01 Å long).", "With a least direct gap of only 0.97 eV in r²SCAN+rVV10, the Raman strengths are rough, and in our test a gap of 1.2 eV gave ZnO the wrong strongest line. They grow fast as a gap narrows, so any error in the gap shows in them, and a laser of 2.33 eV that is near the real gap, or above it, gives other strengths, by resonance.", "A separate calculation of its harmonic spectrum, by frozen waves, found no imaginary mode at its own wavevectors."]}, "run_times": {"this_property": ["r²SCAN+rVV10 finite-difference Γ-point phonons with their ground state (10 atoms, 81 k-points): 3.3 min on 4 vCPUs (Intel Xeon 6975P-C).", "r²SCAN DFPT permittivity and Born charges with their ground state (10 atoms, 81 k-points, further k-points of its own for the field's response): 45 s on 16 vCPUs (AMD EPYC).", "r²SCAN DFPT Raman tensors and χ⁽²⁾ with their ground state (10 atoms, 4×4×4 k-mesh, 6×6×6 k-mesh for the density and further k-points of its own for the field's response): 9.0 min on 16 vCPUs (AMD EPYC).", "Together these used 2.8 vCPU-hours."]}}